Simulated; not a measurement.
{"formula": "GeV2O6", "space_group": "P-1", "property": "surface energy and work function", "of": {"face": "(0 1 -1)", "termination": "half a plane of O, with VO at 1.29 Å beneath it as cut"}, "method": {"name": "r²SCAN on a slab", "program": "dft", "known_error": "In our r²SCAN tests on four faces of Fe and Ni, work functions were 0.25 to 1.0 eV too low, and Fe's mean surface energy matched measurement; other magnets' are untested."}, "notes": ["The slab was started in the crystal's magnetic order, and no other was tried at the face.", "The surface stress is rough: in our test on one face of a metal, it went from 0.8 to 1.9 N/m with the mesh and the thickness.", "The moments are sizes, for each element's outermost atoms, however deep those lie. Each is within a sphere whose radius is about 0.4 of its atom's shortest bond, so a change in that bond at the face changes the value by that alone.", "The cut leaves half of one plane on each side, and a face that ends in a whole plane can have very different values.", "The cut breaks 8.1 Ge–O (1.91 Å) bonds per nm², for the two new faces together.", "The slab's atoms weren't shaken in DFT, so any distortion that orders the orbitals at the face may have been missed. In our tests with a U on six faces whose ions have a choice of orbitals, shaking lowered two surface energies, by 12 and 23%.", "The slab is bare and stoichiometric. A learned potential (PET-OMat) chose its cut and starting positions, from which r²SCAN relaxed it. A reconstruction may have been missed, and no other thickness was tried.", "The remaining notes are on the crystal's structure and ground state.", "Without a U, r²SCAN can turn an insulating oxide or halide with moments into a metal.", "r²SCAN can give a metal moments that are too large, or that the real one lacks, and can choose the wrong order."], "caution": "Some of these results are doubtful; see the notes after them.", "values": {"surface_energy_J_per_m2": 0.47, "work_function_eV": 6.03, "tensile_surface_stress_averaged_over_directions_N_per_m": 2.1, "outer_atoms_move_out_from_slab_middle_A": {"O": -0.04}, "moment_within_spheres_of_topmost_atoms_μB": {"V": 0.73}, "their_moment_within_spheres_in_the_crystal_μB": {"V": 0.8}}, "structure": {"cell": {"a": 2.866, "b": 4.649, "c": 7.067, "alpha": 86.56, "beta": 80.38, "gamma": 88.67}, "sites": [["Ge", "1a", 0, 0, 0], ["V", "2i", 0.3303, 0.4641, 0.3146], ["O", "2i", 0.0685, 0.3144, 0.8115], ["O", "2i", 0.2276, 0.7057, 0.5481], ["O", "2i", 0.4409, 0.1712, 0.127]], "relaxed_in": "r²SCAN", "starting_structure": "a calculated one from the Alexandria database", "slab": {"atoms": 27, "thickness_A": 11.3, "surface_cell": {"a": 2.87, "b": 8.69, "gamma": 98.5}}}, "ground_state": {"method": "r²SCAN", "program": "dft", "energy_above_hull_meV_per_atom": 73, "magnetic_order": "ferromagnetic", "kind_of_order_is_decided_in_this_method": false}, "notes_on_the_results": {"notes": ["In r²SCAN+U (U = 1 eV on V) the crystal has a gap of 0.45 eV. Here it's relaxed and cut without the U, which our slabs keep only for closed shells, or for magnets with a clear gap. The slab's d or f electrons may still have settled in other orbitals than the crystal's, which isn't checked directly.", "The remaining notes are on the crystal's structure and ground state.", "The magnetic order is undecided, since the lowest states are too close to rank with confidence."]}, "run_times": {"this_property": ["The learned potential PET-OMat, first guess at the structure, which DFT may not use (9 atoms): 8 s on 4 vCPUs (AMD EPYC).", "The learned potential PET-OMat, screening and relaxations of candidate slabs, 3 runs (at most 96 atoms): from 55 s (1 face) to 3.3 min (15 faces) on 16 vCPUs, summing to 5.9 min.", "r²SCAN relaxation in a fixed cell (27 atoms, 65 k-points, spin-polarised, cell with vacuum, 7 steps): 92 s on 16 vCPUs (AMD EPYC).", "r²SCAN single point, 2 runs (spin-polarised): 68 s (9 atoms, 2,394 k-points) and 91 s (27 atoms, 133 k-points, cell with vacuum) on 16 vCPUs (AMD EPYC).", "r²SCAN single point (9 atoms, 2,128 k-points, spin-polarised): 5 s on one H100 GPU.", "r²SCAN relaxation in a fixed cell, 2 runs (spin-polarised, cell with vacuum): 67 s (18 atoms, 104 k-points, 7 steps) and 2.3 min (27 atoms, 78 k-points, 12 steps) on 16 vCPUs.", "r²SCAN single point, 3 runs (spin-polarised): from 34 s (9 atoms, 2,280 k-points) to 4.8 min (27 atoms, 152 k-points, cell with vacuum) on 16 vCPUs, summing to 6.7 min.", "Together these used 5.4 vCPU-hours and 5 s of an H100.", "These runs were for 3 cuts of its faces together."]}}